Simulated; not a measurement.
{"formula": "CuNiO2", "space_group": "P6_3/mmc", "property": "magnetocrystalline anisotropy and orbital moments", "method": {"name": "r²SCAN with spin–orbit coupling, by second variation with a local stand-in for r²SCAN's exchange–correlation kernel in the spins' response", "program": "dft", "known_error": "On 20 ferromagnetic metals in our tests, given their measured structures and orders, it had the measured easy direction for 15 and the anisotropy constant within a factor of two for 10, but another order can reverse its sign."}, "notes": ["The finest k-mesh has 5,408 points, with 58 empty bands and a smearing of 0.1 eV.", "The remaining notes are on the crystal's structure and ground state.", "r²SCAN+U can choose the wrong magnetic order, or give one to a crystal that really has none."], "caution": "The crystal's structure or ground state is in some doubt; see the notes after the results.", "structure": {"cell": {"a": 2.929, "c": 11.311}, "sites": [["Cu", "2c", "1/3", "2/3", 0.25], ["Ni", "2a", 0, 0, 0], ["O", "4f", "1/3", "2/3", 0.0895]], "relaxed_in": "r²SCAN+U (U = 3 eV on Cu and 2.4 eV on Ni)", "starting_structure": "a calculated one from the Alexandria database"}, "values": {"anisotropy_constant_MJ_per_m3": null}, "ground_state": {"method": "r²SCAN+U", "program": "dft", "energy_above_hull_meV_per_atom": 134, "magnetic_order": "ferromagnetic"}, "notes_on_the_results": {"notes": ["None of the figures below is given as a value, since it is an oxide or a halide that comes out as a metal, which is often false and then spoils the anisotropy.", "Spin–orbit coupling is added to the collinear state by second variation. In r²SCAN the spin moments within atomic spheres are Cu −0.14, Ni 1.10 μB. This calculation leaves out the U, so its moments and gap differ from the ground state's. The net spin moment gives μ₀M = 0.28 T.", "The spins come out lying in the plane at right angles to c. Along c they cost 0.202 meV per magnetic atom more, so K = −0.77 MJ/m³, to within about 0.05 from the k-points and their smearing.", "Orbital moments within atomic spheres, in second variation, with the spins along c and then along a, and positive where parallel to the atom's spin: Cu 0.007 and 0.023; Ni 0.048 and 0.043 μB.", "The remaining notes are on the crystal's structure and ground state.", "Another structure of this formula, one from the Materials Project in space group C2/m, lies 118 meV per atom below the crystal.", "The crystal comes out as a metal with its U, which suits insulators: a U favours moments, and an order of charges or orbitals that would open a gap can be missed."]}, "run_times": {"this_property": ["r²SCAN single point with force-theorem magnetic anisotropy (8 atoms, 676 k-points, spin-polarised): 92 s on 4 vCPUs (Intel Xeon).", "r²SCAN single point with force-theorem magnetic anisotropy (8 atoms, 676 k-points, 5,408-point k-mesh for the non-self-consistent bands, spin-polarised): 74 s on 16 vCPUs (Intel Xeon).", "pymatgen, Ewald sums of magnetic dipoles: 1 s on 4 vCPUs (AMD EPYC).", "Together these used 26 vCPU-minutes."]}}